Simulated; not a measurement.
{"formula": "WCoRuIr", "space_group": "Pmmm", "property": "magnetic ground state among collinear orders", "method": {"name": "r²SCAN", "program": "dft", "known_error": "On metals of V to Ni other than oxides and halides in our tests, it told rightly whether a magnet has a net moment or is an antiferromagnet in 82 of 96, made strong magnets' net moments 14% too large on average, and gave moments to 13 of 22 that have no magnetic order. Its competing phases and elements may have used any of our builds. Put on one zero, their energies agreed within 0.13 meV per atom in nine of ten, but about one magnetic run in fifty ended in another state."}, "notes": ["The moments are spins alone, and a site's is that within a sphere whose radius is about 0.4 of its atom's shortest bond.", "The values with spin–orbit coupling rest on a further run, with no atom moved and the spins started along c. All the others leave it out.", "r²SCAN puts the magnetic metals Cr, Fe and Co too low in energy beside many of their compounds, so one that has been made can seem unstable, most of all where that element is among its competing phases.", "Plain r²SCAN's moments in the antiferromagnetic metals that we tested were about right where the measured ones are large, but 1 to 2 μB too high where those are about 2 μB or less. Plain r²SCAN also gives moments, small or large, to many metals that have no magnetic order."], "caution": "Some of these results are doubtful; see the notes after them.", "structure": {"cell": {"a": 3.715, "b": 3.77, "c": 3.837}, "sites": [["W", "1a", 0, 0, 0], ["Co", "1g", 0, 0.5, 0.5], ["Ru", "1f", 0.5, 0.5, 0], ["Ir", "1d", 0.5, 0, 0.5]], "relaxed_in": "r²SCAN", "starting_structure": "a calculated one from the Alexandria database"}, "values": {"magnetic_order": "antiferromagnetic", "kind_of_order_is_decided_in_this_method": true, "net_moment_μB_per_formula_unit": 0.0, "site_moments_μB": {"Co": [1.02, -1.02]}, "with_spin_orbit": {"sizes_of_spin_moments_μB": {"Co": 1.04}}, "without_it_on_the_same_k_points": {"sizes_of_spin_moments_μB": {"Co": 1.07}}, "list_of_orders": [{"order": "the ground state's order (spins opposed in all of the Co–Co pairs at 3.71 Å, none at 3.76 Å and none at 3.84 Å)", "energy_meV_per_magnetic_atom": -14.6}, {"order": "spins opposed in all of the Co–Co pairs at 3.71 Å, none at 3.76 Å and all at 3.84 Å (0.8 μB on Co)", "energy_meV_per_magnetic_atom": -5.4}, {"order": "spins opposed in none of the Co–Co pairs at 3.71 Å, all at 3.76 Å and all at 3.84 Å (0.8 μB on Co)", "energy_meV_per_magnetic_atom": -3.0}, {"order": "spins opposed in all of the Co–Co pairs at 3.71 Å, all at 3.76 Å and none at 3.84 Å (0.6 μB on Co)", "energy_meV_per_magnetic_atom": -2.9}, {"order": "no moments", "energy_meV_per_magnetic_atom": 0}]}, "ground_state": {"method": "r²SCAN", "program": "dft", "energy_above_hull_meV_per_atom": 115}, "notes_on_the_results": {"notes": ["By their coarse meshes of k-points, the list's energies can be several meV off.", "Spins are opposed in all of the Co–Co pairs at 3.71 Å and in none at 3.77 Å. The spins form alternating (100) layers, 3.7 Å apart. Only some starts reach its moments, and DFT often gives such a metal moments that the real one lacks, so this one's may not be real.", "This is the lowest state found from 12 collinear starts. The list's distances and energies, per Co, are from rougher runs with fewer k-points, on the structure relaxed from parallel spins. With the two compared states relaxed and with the full k-points, this state lies 19.7 meV per Co below the state without moments. The list leaves out further states, from −1.6 up."]}}